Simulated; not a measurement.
{"reaction": "SiH3Ph → SiH3 + Ph", "what": "Loss of Ph from phenylsilane as a radical, in the gas", "ligands": {"Ph": "phenyl"}, "about": "Each species is calculated as one uncharged molecule in vacuum, in its lowest form found, whatever its form in a real solid, liquid or vapour. Molecules are chosen to fill series, and some have never been made.", "series": ["Loss of Ph from MH3Ph as a radical, in the gas", "Loss of X from SiH3X as a radical, in the gas", "Loss of Ph from SiPhZ3 as a radical, in the gas"], "method": {"program": "The DFT code, in Gaussian basis sets, with all electrons and scalar relativity (X2C).", "structures": "Shapes, conformers and spins were searched with the learned potential OrbMol-v2. The lowest few of each spin were then relaxed in PBE0-D3(BJ), which also gave the harmonic vibrations. That used x2c-TZVPPall on C and H, and the energies' basis on other atoms.", "energies": "Single points on those structures, each with a search for lower electronic states, in x2c-TZVPPall (quadruple zeta from K on) with added diffuse functions, and with no counterpoise correction. Open shells are unrestricted, and so is a singlet where that lowers it. Each species has the spin that is lowest in ωB97M-V, which is the main method. ωB97M(2) is a double hybrid.", "CCSD(T)": "On restricted Hartree–Fock orbitals, in x2c-TZVPPall, plus MP2's change on going to x2c-QZVPPall with added diffuse functions. Hf to Hg instead have cc-pwCVTZ-PP and cc-pwCVQZ-PP, with core potentials. The valence is correlated, with any shells just under it, and the rest is frozen. It isn't extrapolated to a complete basis.", "thermal_terms": "An ideal gas at 1 bar, of rigid rotors with PBE0-D3(BJ)'s unscaled harmonic vibrations. The entropy of modes under about 100 cm⁻¹ is damped by Grimme's formula. Only one conformer counts, so entropies and free energies of floppy molecules are rough. All the methods share these terms, and the spin–orbit shift.", "charges_and_bond_orders": "Intrinsic charges and spin populations come from the DFT code's own form of intrinsic atomic orbitals, and bond orders are Wiberg–Mayer indices in similar orbitals.", "spin_orbit_coupling": "Only degenerate radicals' first-order lowering is counted, from their PBE0 orbitals, or for a free atom from the DFT code's built-in PBE atom."}, "check_against_measurements": "This reaction counts as unchecked, as the check had too few cases like it. On 36 measured main-group bond enthalpies (nearly all to H, halogens or alkyls, and none of them to Ga or In), ωB97M-V is off by a mean of 10 kJ/mol (3.1%), and passes the marks that were set beforehand.", "check_of_the_search": "Of 139 random reactions that were searched again, with 2.5 times the effort and other random starts, 0 of 263 species and 2 of 32 saddles came out over 4 kJ/mol lower. The largest fall in a barrier was 41 kJ/mol (13%). The reaction enthalpies moved by a mean of 0.1 kJ/mol (0.04%). That leaves out 1 whose repeat hadn't ended.", "products_less_reactants": {"enthalpy_at_298_K_kJ_per_mol": {"ωB97M-V": 413.2, "PBE0-D3(BJ)": 392.5, "r²SCAN-D4": 373.2, "ωB97M(2)": 414.7, "CCSD(T)": 405.2}, "agreement": "The 5 values agree on its sign. They span 41 kJ/mol, or 10% of ωB97M-V's.", "its_parts_kJ_per_mol": {"ωB97M-V electronic energy": 427.2, "spin–orbit shift": 0.0, "PBE0-D3(BJ) zero-point energy": -17.2, "heating to 298 K": 3.3}, "PBE0-D3(BJ)_entropy_at_298_K_J_per_mol_K": 160, "ωB97M-V_Gibbs_energy_at_1_bar_kJ_per_mol": {"298 K": 366, "500 K": 332, "700 K": 299}, "D3(BJ)_dispersion's_part_of_PBE0's_value_kJ_per_mol": 9.8}, "the_broken_bond_in_PBE0-D3(BJ)": {"ligand": "Ph", "distances_Å": {"Si–C": 1.867}, "bond_order": 0.92, "relaxed_force_constant_N_per_m": 300, "ligand's_intrinsic_charge_e": -0.26, "ligand's_Bader_charge_e": -0.71, "electronic_energy_to_part_the_unrelaxed_fragments_kJ_per_mol": 419, "their_relaxation_afterwards_kJ_per_mol": {"the rest": -1, "the ligand": -12}}, "ceilings_on_the_rate": {"method": "A rough ceiling, as no path was searched: the equilibrium constant, times the rate at which the two products would rejoin if every collision of hard spheres 5 Å across did so, and at most kT/h. A barrier to rejoining, a change of spin or the need to line up makes the real rate lower, perhaps by powers of ten. It's the forward rate alone, in the high-pressure limit, so a small molecule at a reactor's pressure can be far slower, and a surface far faster. The rates aren't checked against measurements, and an error of 10 kJ/mol changes one 8-fold at 300 °C. The methods share their entropies, whose error can be tenfold too, and isn't in the spread.", "200 °C": {"log10_of_the_rate_per_s": {"ωB97M-V": -27.2, "PBE0-D3(BJ)": -24.9, "r²SCAN-D4": -22.8, "ωB97M(2)": -27.4, "CCSD(T)": -26.3}, "spread_across_methods_in_powers_of_ten": 4.6, "in_ωB97M-V": {"set_by": "the products' parting", "ΔH_kJ_per_mol": 413, "log10_of_the_prefactor_of_exp(−ΔH/RT)_per_s": 18.3}}, "300 °C": {"log10_of_the_rate_per_s": {"ωB97M-V": -19.3, "PBE0-D3(BJ)": -17.4, "r²SCAN-D4": -15.6, "ωB97M(2)": -19.4, "CCSD(T)": -18.6}, "spread_across_methods_in_powers_of_ten": 3.8, "in_ωB97M-V": {"set_by": "the products' parting", "ΔH_kJ_per_mol": 412, "log10_of_the_prefactor_of_exp(−ΔH/RT)_per_s": 18.3}}, "400 °C": {"log10_of_the_rate_per_s": {"ωB97M-V": -13.7, "PBE0-D3(BJ)": -12.1, "r²SCAN-D4": -10.6, "ωB97M(2)": -13.8, "CCSD(T)": -13.1}, "spread_across_methods_in_powers_of_ten": 3.2, "in_ωB97M-V": {"set_by": "the products' parting", "ΔH_kJ_per_mol": 411, "log10_of_the_prefactor_of_exp(−ΔH/RT)_per_s": 18.2}}}, "species": [{"species": "SiH3Ph", "name": "phenylsilane", "formula": "C6H8Si", "spin": "singlet", "starts_relaxed": {"by the learned potential": 16, "by DFT, until clearly higher": 1}, "in_PBE0-D3(BJ)": {"bonds_to_the_centre": [{"ligand": "H", "count": 3, "distances_Å": {"Si–H": 1.487}, "bond_order": 0.96, "relaxed_force_constant_N_per_m": 281, "ligand's_intrinsic_charge_e": -0.12}, {"ligand": "Ph", "count": 1, "distances_Å": {"Si–C": 1.867}, "bond_order": 0.92, "relaxed_force_constant_N_per_m": 300, "ligand's_intrinsic_charge_e": -0.26}], "angles_degrees": {"C–Si–H": [109, 111], "H–Si–H": [108, 109]}, "centre's_charge_e": {"intrinsic": 0.63, "Bader": 2.73}, "dipole_moment_D": 0.96, "highest_filled_level_eV": -7.42, "orbital_gap_eV": 6.66, "zero_point_energy_kJ_per_mol": 303.2, "entropy_at_298_K_J_per_mol_K": 345, "strongest_harmonic_infrared_bands_[cm⁻¹,km/mol]": [[650, 94], [721, 57], [923, 291], [2211, 208], [2222, 96]], "atoms_Å": "Si 0.000 0.000 0.000; H 1.270 0.088 0.769; H -0.103 1.161 -0.922; H 0.046 -1.247 -0.809; C -1.489 -0.820 2.286; C -2.584 -0.834 3.136; C -3.679 -0.025 2.868; C -3.674 0.797 1.751; C -2.575 0.808 0.904; C -1.466 0.000 1.156; H -0.639 -1.456 2.512; H -2.583 -1.474 4.009; H -4.535 -0.034 3.531; H -4.525 1.433 1.541; H -2.581 1.458 0.036"}}, {"species": "SiH3", "name": "silyl radical", "formula": "H3Si", "spin": "doublet", "⟨S²⟩_in_ωB97M-V": 0.751, "starts_relaxed": {"by the learned potential": 16, "by DFT, until clearly higher": 3}, "in_PBE0-D3(BJ)": {"bonds_to_the_centre": [{"ligand": "H", "count": 3, "distances_Å": {"Si–H": 1.485}, "bond_order": 0.98, "relaxed_force_constant_N_per_m": 282, "ligand's_intrinsic_charge_e": -0.1}], "angles_degrees": {"H–Si–H": [111]}, "centre's_charge_e": {"intrinsic": 0.3, "Bader": 2.0}, "centre's_intrinsic_spin_population": 1.01, "dipole_moment_D": 0.01, "highest_filled_level_eV": -6.4, "orbital_gap_eV": 3.84, "zero_point_energy_kJ_per_mol": 55.4, "entropy_at_298_K_J_per_mol_K": 217, "strongest_harmonic_infrared_bands_[cm⁻¹,km/mol]": [[746, 54], [925, 114], [2195, 7], [2235, 209]], "atoms_Å": "Si 0.000 0.000 0.000; H 1.078 -0.775 -0.666; H 0.330 1.447 0.047; H -0.283 -0.531 1.358"}}, {"species": "Ph", "name": "phenyl radical", "formula": "C6H5", "smiles": "[c]1ccccc1", "spin": "doublet", "⟨S²⟩_in_ωB97M-V": 0.759}], "run_times": ["search over shapes, conformers and spins, with the learned potential OrbMol-v2, 3 runs (4 to 15 atoms): 11 to 28 s each on 4 vCPUs (AMD EPYC).", "PBE0-D3(BJ) relaxations and vibrations, in the DFT code (15 atoms): 71 s on 8 vCPUs (AMD EPYC).", "single points in four functionals, with PBE0's charges and bond orders, in the DFT code (15 atoms): 72 s on 8 vCPUs (AMD EPYC).", "PBE0-D3(BJ) relaxations and vibrations, in the DFT code, 2 runs (4 to 11 atoms): 10 to 28 s each on 4 vCPUs (AMD EPYC).", "single points in four functionals, with PBE0's charges and bond orders, in the DFT code, 2 runs (4 to 11 atoms): 11 to 41 s each on 4 vCPUs (AMD EPYC).", "CCSD(T) in a triple-zeta basis, and MP2 in a quadruple-zeta one, in the DFT code, 2 runs (11 to 15 atoms): 76 to 117 s each on 16 vCPUs (AMD EPYC, Intel Xeon).", "CCSD(T) in a triple-zeta basis, and MP2 in a quadruple-zeta one, in the DFT code (4 atoms): 4 s on 4 vCPUs (AMD EPYC).", "PBE0-D3(BJ) single points of the two unrelaxed fragments, in the DFT code (4 atoms): 6 s on 4 vCPUs (AMD EPYC)."]}